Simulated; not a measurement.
{"formula": "Sc4HfZr3N8", "space_group": "R-3m", "property": "plasma frequency and Fermi velocity", "method": {"name": "r²SCAN", "program": "The DFT code and BoltzTraP2 26.3.1", "known_error": "In our tests on 28 metals, its plasma frequencies missed the measured ones by 13% in the median and were mostly too high, most of all in the magnets Fe and FeSn, at 1.7 and 2.6 times the measured."}, "notes": ["The sums over the Fermi surface are at 300 K, without spin–orbit coupling. The plasma frequency is Drude's, unscreened. All electrons are taken to have one mean free path λ, which isn't calculated. Correlations that make electrons heavier are left out."], "caution": "Some of these results are doubtful; see the notes after them.", "values": {"plasma_frequency_eV": 6.22, "rms_fermi_velocity_1e5_m_per_s": 8.56, "resistivity_times_mean_free_path_1e-16_ohm_m2": 11.3, "lowest_plasma_frequency_eV": 5.99, "highest_plasma_frequency_eV": 6.34, "resistivity_times_mean_free_path_along_best_axis_1e-16_ohm_m2": 11.0, "resistivity_times_mean_free_path_along_worst_axis_1e-16_ohm_m2": 11.8}, "structure": {"cell": {"a": 6.41, "c": 15.71}, "sites": [["Sc", "3a", 0, 0, 0], ["Sc", "9e", 0.5, 0, 0], ["Hf", "3b", 0, 0, 0.5], ["Zr", "9d", 0.5, 0, 0.5], ["N", "6c", 0, 0, 0.2502], ["N", "18h", 0.1651, 0.8349, 0.5828]], "relaxed_in": "r²SCAN", "starting_structure": "a calculated one from the Alexandria database"}, "ground_state": {"method": "r²SCAN", "program": "dft", "energy_above_hull_meV_per_atom": 10, "magnetic_order": "none"}, "notes_on_the_results": {"notes": ["The plasma frequency is 6.34 eV in the ab plane and 5.99 along c, with a root mean square of 6.22. On their own k-mesh, these sums have 0.24 states per eV and atom at the Fermi level.", "The resistivity times λ is 11.0 × 10⁻¹⁶ Ω m² in the ab plane and 11.8 along c, with a harmonic mean of 11.3.", "A check of the slopes at some points suggests that the interpolation makes the plasma frequency about 4% too low."]}, "run_times": {"this_property": ["r²SCAN single point with band energies, 27 runs (16 atoms, 6×6×6 k-mesh): from 10 s (bands at 49 k-points) to 50 s (bands at 1,329 k-points) on 16 vCPUs (AMD EPYC), summing to 14 min.", "BoltzTraP2, band interpolation and Boltzmann transport, 5 runs (16 atoms): from 6 s (5 bands, 49 irreducible k-points) to 38 s (5 bands, 2,255 irreducible k-points) on 4 vCPUs (AMD EPYC), summing to 70 s.", "BoltzTraP2, band interpolation and Boltzmann transport, 2 runs (16 atoms, 6 bands): 4.2 min (6,644 irreducible k-points) and 15 min (13,888 irreducible k-points) on 32 vCPUs (AMD EPYC).", "Together these used 14 vCPU-hours."]}}